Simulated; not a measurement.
{"property": "formation energy and charge levels of a defect in a 2D semiconductor or insulator", "host": "monolayer SnS₂ (1T)", "formula": "SnS2", "defect": "Ru on a site of Sn", "symbol": "Ru_Sn", "series": ["Atoms on a site of Sn, in monolayer SnS₂, with what is put in changing", "Monolayers with Ru on the site of a cation, with the host changing"], "method": "Plane-wave PAW DFT in our DFT code, on a free-standing monolayer that repeats only in its plane, with no symmetry and no vibrations. r²SCAN+rVV10 made 63 rough relaxations in a cell of 36 sites at one k-point, from different sites, remade bonds, random moves and net spins, and from the lowest neutral shapes among 120 relaxations in a learned potential. The search had no starts from the learned potential PET-MAD. In 3,051 other cases its starts gave a neutral form over 0.1 eV (4% of a typical gap) below the other first starts' in 1.0%, and such a form of another defect in 2.4%. That test covered only neutral states. r²SCAN+rVV10 relaxed the lowest few at each charge in the main cell of 108 sites at Γ, and HSE06, which has no dispersion here, relaxed the lowest few of those, and each charge's shape at the next. r²SCAN+rVV10 also tried HSE06's lowest. rev-vdW-DF2 relaxed only r²SCAN+rVV10's lowest, or failing that HSE06's. Each of these three functionals has its own lattice, which is held. Forces were brought under 0.025 eV/Å. The charges from −2 to +2 were tried. The screened hybrid is a single point on HSE06's structure. It is r²SCAN with a share of exact exchange that follows the sheet's calculated screening, from 13% at short range to 100% at long range. Spin–orbit coupling is only in the values that name it, which are single points with any moment along the normal. Each listed charge's lowest state in the main cell was tested by our DFT code's search for lower electronic states. A charged cell is corrected to a lone defect by our own form of the dielectric-slab correction (after Komsa and others, Phys. Rev. X 4, 031044), with r²SCAN+rVV10's static polarisabilities and the far atoms' potentials.", "lab_check_and_known_error": "This kind missed its lab check for levels, sites and ionisation energies, and passed it for the type of doping. The levels were measured by tunnelling in Mo and W dichalcogenides on substrates, while these sheets are free, and are themselves uncertain by 0.1 to 0.35 eV. With spin–orbit shifts added, HSE06's one-electron levels missed 21 measured depths by 0.30 eV on average (14% of the gap, against a mark of 10%), mostly by being shallower, and ordered 87% of clearly different pairs rightly. Its charge transition levels missed 12 by 0.29 eV (15%), the screened hybrid's by 0.27 (14%), and both ordered only 55% rightly. HSE06 had the measured type of doping in 24 of 26 cases, and the site, shape or spin in 10 of 14, some of them measured on thicker crystals, and two hosts' ionisation energies missed by 3% on average. Before doubtful measurements were set aside those were 25 of 29, 10 of 15 and, for three hosts, 6%. No formation energy was checked against a measurement. In r²SCAN+rVV10, and mostly in Mo and W dichalcogenides, a cell about twice as large moved formation energies and levels by 0.02 eV on average (under 1% of the mean energy or gap), though a shallow carrier's can move by 0.2. In that functional VASP repeated 49 formation energies to 0.02 eV on average (0.7% of their mean size), and 99 levels to under 0.01 eV (0.3% of the gap). In 59 cases from across this kind, a search with three times the starts found an HSE06 state that was over 0.1 eV lower (4% of a typical gap) at 10 of 195 charges, by up to 0.85 eV, though at none in a Mo or W dichalcogenide.", "definitions": "A defect counts as named while its guests stay near their sites and no other atom leaves its own by most of a bond. Other defects of the same atoms, such as swaps, weren't searched in full. Charge transition levels are thermodynamic, between the lowest shapes and spins found at each charge, and include the weakly screened energy of charging a sheet in vacuum. Of the band gaps, only the screened hybrid's and G₀W₀'s have that energy too, so a level just beyond another method's edge (a negative depth) can be inside a free sheet's gap. The screened hybrid's depths can be a few tenths of an eV too large, as its gap is mostly wider than G₀W₀'s and lacks spin–orbit coupling. A substrate or a dielectric would narrow the gap, and make donors and acceptors shallower. A carrier spreads over the cell if its mean weight on the outer half of the atoms is over 60% of that on all. A charge that is only such a carrier isn't counted, and a method that doesn't hold a charge has no value for its levels. A defect that is positive at mid-gap acts as a donor, and one that is negative as an acceptor, while a neutral one may still be a deep trap. There two charges are given where a level lies within 0.1 eV, and a neutral defect's spread carrier counts as given up. The screening length is 2π times the in-plane polarisability. One-electron levels are Kohn–Sham eigenvalues above that method's valence band, aligned by the far atoms with no charge correction. They're among the ten bands on either side of the last filled one, less those that spread over the cell. Without spin or spin–orbit coupling each holds two electrons. HSE06's solid reservoirs have r²SCAN+rVV10's cells, which are scaled to its own minimum unless they hold layers, chains or molecules. In a limit that is rich in one of the host's elements, the monolayer sets the other's, and no further compound is considered. A method in which the monolayer is unstable against its elements has no such limits. Heights count from the bent sheet, and nearest atoms are in Å from the defect's middle, with z along the normal. Moments are Hirshfeld's. A small v is a vacancy.", "notes": ["HSE06 suits metals poorly, so its formation energies that rest on metallic Ru are less sure, though the levels don't rest on that. In HSE06, r²SCAN+rVV10 and rev-vdW-DF2 that metal has a cohesion of about 5.3, 6.7 and 7.2 eV an atom.", "Ru_Sn(+2) is counted, in r²SCAN+rVV10 and the runs that start from it, with another shape. There: One Ru lies 0.10 Å along the normal and 0.07 Å sideways from a site of Sn, with 6 S at 2.32 (×2), 2.36, 2.42 (×2) and 2.43 Å. Of the host's atoms, these have drawn together: S–S from 3.66 to 2.05 Å. Of the host's atoms, these have drawn apart: S–Sn from 2.57 to 3.62 Å and S–Sn from 2.57 to 3.67 Å.", "Ru_Sn(+1) is counted, in r²SCAN+rVV10 and the runs that start from it, with a net spin of 3 μB and another shape. There: One Ru lies 0.25 Å along the normal from a site of Sn, with 6 S at 2.31 (×3) and 2.48 (×3) Å.", "In the screened hybrid the charge +2 isn't listed as stable, since it's the lowest only at Fermi levels where the perfect sheet itself traps carriers, or within 0.05 eV of those."], "host_values": {"lattice_constants_Å": {"HSE06": [3.66], "r²SCAN+rVV10": [3.655], "rev-vdW-DF2": [3.683]}, "bonds_in_HSE06_Å": {"Sn–S": [2.56]}, "band_gap_eV": {"HSE06": 2.52, "screened hybrid": 3.58, "r²SCAN+rVV10": 1.95, "rev-vdW-DF2": 1.48, "r²SCAN+rVV10 with spin–orbit coupling": 1.96, "G₀W₀ from r²SCAN, on HSE06's structure": 3.38}, "valence_band_from_the_vacuum_eV": {"HSE06": -7.44, "screened hybrid": -8.03, "r²SCAN+rVV10": -7.11, "rev-vdW-DF2": -6.95, "r²SCAN+rVV10 with spin–orbit coupling": -7.11}, "static_screening_length_in_r²SCAN+rVV10_Å": 46.2, "carriers_trapped_by_the_perfect_sheet": {"about": "In the same cells and methods, the sheet with no defect was searched for a pair of holes or of electrons that traps itself, from joined atoms and broken bonds, and in HSE06 for a single carrier, from a few distortions. A positive depth means that they are lower trapped than in the band, and a negative one that the state is metastable. No barrier to trapping was calculated, and none of this was checked against a measurement.", "states": [{"carriers": "two holes", "structure_in_HSE06": "Of the host's atoms, these have drawn together: S–S from 3.66 to 2.11 Å. Of the host's atoms, these have drawn apart: S–Sn from 2.56 to 3.73 Å and S–Sn from 2.56 to 3.74 Å. The sheet bends by 0.2 Å across the cell.", "transition": "(+2/0)", "above_the_valence_band_eV": {"HSE06": 0.08, "screened hybrid": 0.51, "r²SCAN+rVV10": -0.37}}]}, "formation_energy_eV_per_formula_unit": {"HSE06": -1.36, "r²SCAN+rVV10": -1.38, "rev-vdW-DF2": -1.11}}, "formation_energy_when_neutral_eV": {"from hcp Ru and α-Sn": {"HSE06": 0.52, "r²SCAN+rVV10": 0.89, "rev-vdW-DF2": 0.78}, "on the two limits": "They are lower bounds, since a guest's own compounds with the host's elements may form first, which can raise them by several eV.", "Sn-rich, with Ru from hcp Ru": {"HSE06": 0.52, "r²SCAN+rVV10": 0.89, "rev-vdW-DF2": 0.78}, "S-rich, with Ru from hcp Ru": {"HSE06": -0.84, "r²SCAN+rVV10": -0.49, "rev-vdW-DF2": -0.33}}, "charge_with_the_Fermi_level_at_mid_gap": {"HSE06": "0 or -1", "screened hybrid": "0 or -1", "r²SCAN+rVV10": "0 or -1", "rev-vdW-DF2": "0 or -1"}, "charges_stable_within_the_gap": {"HSE06": [1, 0, -1], "screened hybrid": [1, 0, -1, -2]}, "charge_transition_levels": [{"transition": "(+2/+1)", "caution": "Some of these results are doubtful; see the notes after them.", "from_the_vacuum_eV": {"HSE06": -7.58, "screened hybrid": -7.62, "r²SCAN+rVV10": -7.51, "rev-vdW-DF2": -7.39, "r²SCAN+rVV10 with spin–orbit coupling": -7.5}, "above_the_valence_band_eV": {"HSE06": -0.14, "screened hybrid": 0.41, "r²SCAN+rVV10": -0.39, "rev-vdW-DF2": -0.44, "r²SCAN+rVV10 with spin–orbit coupling": -0.39}, "below_the_conduction_band_eV": {"HSE06": 2.66, "screened hybrid": 3.17, "r²SCAN+rVV10": 2.35, "rev-vdW-DF2": 1.92, "r²SCAN+rVV10 with spin–orbit coupling": 2.35}, "notes_on_the_results": {"caution": ["In HSE06 and the screened hybrid the perfect sheet's own level for trapped holes is deeper than this one or within 0.2 eV of it, so in this step the defect holds them little better, if at all. At the charge +2, r²SCAN+rVV10 has another shape or spin than HSE06, and rev-vdW-DF2 starts from that. At the charge +1, r²SCAN+rVV10 has another shape or spin than HSE06, and rev-vdW-DF2 starts from that."]}}, {"transition": "(+1/0)", "caution": "Some of these results are doubtful; see the notes after them.", "from_the_vacuum_eV": {"HSE06": -6.67, "screened hybrid": -6.95, "r²SCAN+rVV10": -7.04, "rev-vdW-DF2": -6.95, "r²SCAN+rVV10 with spin–orbit coupling": -7.03}, "above_the_valence_band_eV": {"HSE06": 0.77, "screened hybrid": 1.07, "r²SCAN+rVV10": 0.08, "rev-vdW-DF2": 0.0, "r²SCAN+rVV10 with spin–orbit coupling": 0.08}, "below_the_conduction_band_eV": {"HSE06": 1.75, "screened hybrid": 2.51, "r²SCAN+rVV10": 1.88, "rev-vdW-DF2": 1.49, "r²SCAN+rVV10 with spin–orbit coupling": 1.88}, "notes_on_the_results": {"caution": ["At the charge +1, r²SCAN+rVV10 has another shape or spin than HSE06, and rev-vdW-DF2 starts from that."]}}, {"transition": "(0/-1)", "from_the_vacuum_eV": {"HSE06": -6.25, "screened hybrid": -6.25, "r²SCAN+rVV10": -6.13, "rev-vdW-DF2": -6.2, "r²SCAN+rVV10 with spin–orbit coupling": -6.13}, "above_the_valence_band_eV": {"HSE06": 1.19, "screened hybrid": 1.77, "r²SCAN+rVV10": 0.98, "rev-vdW-DF2": 0.75, "r²SCAN+rVV10 with spin–orbit coupling": 0.99}, "below_the_conduction_band_eV": {"HSE06": 1.33, "screened hybrid": 1.81, "r²SCAN+rVV10": 0.97, "rev-vdW-DF2": 0.74, "r²SCAN+rVV10 with spin–orbit coupling": 0.97}}, {"transition": "(-1/-2)", "from_the_vacuum_eV": {"HSE06": -4.73, "screened hybrid": -4.75, "r²SCAN+rVV10": -4.8, "rev-vdW-DF2": -5.08, "r²SCAN+rVV10 with spin–orbit coupling": -4.8}, "above_the_valence_band_eV": {"HSE06": 2.71, "screened hybrid": 3.28, "r²SCAN+rVV10": 2.32, "rev-vdW-DF2": 1.86, "r²SCAN+rVV10 with spin–orbit coupling": 2.32}, "below_the_conduction_band_eV": {"HSE06": -0.19, "screened hybrid": 0.31, "r²SCAN+rVV10": -0.36, "rev-vdW-DF2": -0.38, "r²SCAN+rVV10 with spin–orbit coupling": -0.36}}], "agreement_of_the_methods": "HSE06, r²SCAN+rVV10 and rev-vdW-DF2 agree on the sign of the formation energy from the elements, and span 0.37 eV, or 42% of the largest. HSE06, screened hybrid, r²SCAN+rVV10 and rev-vdW-DF2 agree on its charge at mid-gap, though a level lies close to there. From the vacuum, the 4 functionals' (+2/+1) levels span 0.23 eV, or 9% of HSE06's gap. From the vacuum, the 4 functionals' (+1/0) levels span 0.37 eV, or 15% of HSE06's gap. From the vacuum, the 4 functionals' (0/-1) levels span 0.12 eV, or 5% of HSE06's gap. From the vacuum, the 4 functionals' (-1/-2) levels span 0.35 eV, or 14% of HSE06's gap.", "states": [{"charge": 2, "method": "HSE06", "net_spin_μB": 2, "structure": "One S lies 0.55 Å outwards and 1.31 Å sideways from a site of S, with 1 S at 2.02 Å and 1 Ru at 2.27 Å. From it, that site's other neighbours are 2 Sn at 3.49 and 4.20 Å. One Ru lies 0.10 Å along the normal and 0.05 Å sideways from a site of Sn, with 6 S at 2.27, 2.33, 2.37 (×2), 2.43 and 2.45 Å. Those two sites are 2.56 Å apart. Of the host's atoms, these have drawn apart: S–Sn from 2.56 to 3.34 Å.", "largest_moments_μB": ["Ru 1.22", "S 0.32", "S 0.11", "S 0.08"], "Bader_charges_e": ["S -0.13", "Ru +0.90"], "one_electron_levels_in_the_gap_eV": {"HSE06": ["0.08: down, filled, 79% on S, 13% on Ru, 7% on Sn", "1.43: down, empty, 48% on S, 43% on Ru, 9% on Sn", "1.71: down, empty, 48% on Ru, 45% on S, 7% on Sn"], "r²SCAN+rVV10 with spin–orbit coupling": ["0.17: filled", "0.60: empty", "0.96: empty"]}, "charge_correction_eV": 2.41, "nearest_atoms": ["S 0.47 0.03 -2.05", "Ru -0.25 1.07 -0.16", "S 1.49 1.74 -1.75", "S -1.87 0.01 1.14", "S 1.49 0.04 1.20", "S -0.16 2.96 1.28", "S -1.98 2.10 -1.39", "Sn -2.26 -2.27 0.16", "Sn 1.82 -2.24 0.24", "S 3.48 -1.26 -1.43", "S -0.24 -3.11 1.42", "S 1.61 -4.17 -1.36", "S -2.03 -4.20 -1.41", "S -3.84 -1.16 -1.46", "Sn -2.08 4.22 0.00", "Sn -3.90 1.05 -0.09", "Sn 3.49 0.93 -0.12", "Sn 1.60 4.42 0.24"], "next_states_found": [{"higher_by_eV": {"HSE06": 0.02}, "net_spin_μB": 2, "structure": "One Ru lies 0.06 Å along the normal and 0.06 Å sideways from a site of Sn, with 6 S at 2.33 (×2), 2.35, 2.40 (×2) and 2.43 Å. Of the host's atoms, these have drawn together: S–S from 3.66 to 2.04 Å. Of the host's atoms, these have drawn apart: S–Sn from 2.56 to 3.66 Å and S–Sn from 2.56 to 3.71 Å."}, {"higher_by_eV": {"HSE06": 0.16}, "net_spin_μB": 0, "structure": "One Ru lies 0.22 Å along the normal and 0.07 Å sideways from a site of Sn, with 6 S at 2.25 (×2), 2.38 (×3) and 2.41 Å. Of the host's atoms, these have drawn together: S–S from 3.66 to 2.03 Å. Of the host's atoms, these have drawn apart: S–Sn from 2.56 to 3.62 Å and S–Sn from 2.56 to 3.63 Å."}]}, {"charge": 1, "method": "HSE06", "net_spin_μB": 1, "structure": "One Ru lies 0.09 Å along the normal from a site of Sn, with 6 S at 2.34 (×2), 2.39 (×3) and 2.41 Å. Of the host's atoms, these have drawn together: S–S from 3.66 to 2.04 Å. Of the host's atoms, these have drawn apart: S–Sn from 2.56 to 3.67 Å (×2).", "largest_moments_μB": ["Ru 0.74", "S 0.08", "S 0.08"], "Bader_charges_e": ["Ru +0.81"], "one_electron_levels_in_the_gap_eV": {"HSE06": ["0.07: up, filled, 93% on S, 7% on Sn", "0.15 (×2): up, filled, 68% on S, 26% on Ru, 6% on Sn", "0.20: up, filled, 64% on S, 28% on Ru, 8% on Sn", "0.07: down, filled, 92% on S, 7% on Sn", "0.33: down, filled, 54% on S, 37% on Ru, 10% on Sn", "0.38: down, filled, 53% on S, 40% on Ru, 8% on Sn", "2.18: down, empty, 47% on Ru, 41% on S, 12% on Sn"], "r²SCAN+rVV10 with spin–orbit coupling": ["0.48: empty", "0.53: empty", "0.86: empty"]}, "charge_correction_eV": 0.6, "nearest_atoms": ["Ru 0.00 0.00 0.12", "S 1.02 1.19 -1.68", "S -1.02 1.19 -1.68", "S 1.74 -0.92 1.38", "S -1.74 -0.92 1.38", "S 0.00 -1.98 -1.21", "S 0.00 2.09 1.32", "Sn 1.80 -3.15 0.10", "Sn -1.80 -3.15 0.10", "Sn -1.72 3.30 -0.08", "Sn 1.72 3.30 -0.07", "Sn 3.84 -0.10 0.28", "Sn -3.84 -0.10 0.28"], "next_states_found": [{"higher_by_eV": {"HSE06": 0.58}, "net_spin_μB": 3, "structure": "One Ru lies 0.29 Å along the normal from a site of Sn, with 6 S at 2.29 (×3) and 2.48 (×3) Å."}]}, {"charge": 0, "method": "HSE06", "net_spin_μB": 2, "structure": "One Ru lies on a site of Sn, with 6 S at 2.40 (×4) and 2.42 (×2) Å.", "largest_moments_μB": ["Ru 1.50", "S 0.05"], "Bader_charges_e": ["Ru +1.04"], "one_electron_levels_in_the_gap_eV": {"HSE06": ["0.14: down, filled, 71% on S, 21% on Ru, 8% on Sn", "1.33: down, empty, 51% on Ru, 37% on S, 13% on Sn", "1.69: down, empty, 59% on Ru, 34% on S, 7% on Sn"], "r²SCAN+rVV10 with spin–orbit coupling": ["0.06: filled", "0.32: filled", "0.71: empty", "1.01: empty"]}, "nearest_atoms": ["Ru 0.00 0.00 -0.02", "S -1.71 -0.99 1.33", "S 1.73 1.00 -1.33", "S 0.00 -1.97 -1.39", "S -1.71 0.99 -1.38", "S 1.71 -0.98 1.37", "S 0.01 1.97 1.38", "Sn -1.82 -3.15 -0.03", "Sn -3.63 0.00 -0.02", "Sn 1.83 -3.14 0.00", "Sn -1.81 3.16 0.01", "Sn 1.82 3.16 0.03", "Sn 3.65 0.00 0.02"], "next_states_found": [{"higher_by_eV": {"HSE06": 0.58}, "net_spin_μB": 0, "structure": "One Ru lies on a site of Sn, with 6 S at 2.36 (×5) and 2.39 Å. Of the host's atoms, these have drawn together: S–S from 3.66 to 2.06 Å. Of the host's atoms, these have drawn apart: S–Sn from 2.56 to 3.70 Å (×2)."}]}, {"charge": -1, "method": "HSE06", "net_spin_μB": 1, "structure": "One Ru lies on a site of Sn, with 6 S at 2.40 Å.", "largest_moments_μB": ["Ru 0.86"], "Bader_charges_e": ["Ru +0.90"], "one_electron_levels_in_the_gap_eV": {"HSE06": ["0.02: up, filled, 72% on S, 22% on Ru, 6% on Sn", "0.07 (×2): up, filled, 92% on S, 8% on Sn", "0.13 (×2): up, filled, 93% on S, 5% on Sn", "0.28 (×2): up, filled, 64% on S, 27% on Ru, 9% on Sn", "0.08 (×3): down, filled, 92% on S, 7% on Sn", "0.13: down, filled, 92% on S, 7% on Sn", "0.16: down, filled, 94% on S", "0.49 (×2): down, filled, 52% on S, 39% on Ru, 9% on Sn", "2.35: down, empty, 56% on Ru, 33% on S, 10% on Sn"], "r²SCAN+rVV10 with spin–orbit coupling": ["0.08 (×6): filled", "0.11 (×4): filled", "0.16 (×3): filled", "0.38: filled", "0.42: filled", "0.62: filled", "0.68: filled", "1.46: empty"]}, "charge_correction_eV": 0.61, "nearest_atoms": ["Ru 0.00 0.00 0.01", "S 1.72 0.99 -1.34", "S -1.72 0.99 -1.34", "S 0.00 -1.98 -1.34", "S 1.72 -0.99 1.36", "S -1.72 -0.99 1.36", "S 0.00 1.98 1.36", "Sn -1.81 3.13 0.01", "Sn 1.81 3.13 0.01", "Sn -1.81 -3.13 0.01", "Sn -3.61 0.00 0.01", "Sn 1.81 -3.13 0.00", "Sn 3.62 0.00 0.01"]}, {"charge": -2, "method": "HSE06", "net_spin_μB": 0, "structure": "One Ru lies on a site of Sn, with 6 S at 2.38 Å.", "Bader_charges_e": ["Ru +0.73"], "one_electron_levels_in_the_gap_eV": {"HSE06": ["0.20 (×3): filled, 92% on S, 8% on Sn", "0.25 (×2): filled, 91% on S, 7% on Sn", "0.37: filled, 94% on S", "0.94 (×2): filled, 49% on Ru, 40% on S, 11% on Sn", "1.16: filled, 56% on Ru, 37% on S, 6% on Sn"], "r²SCAN+rVV10 with spin–orbit coupling": ["0.18 (×6): filled", "0.22 (×2): filled", "0.25 (×2): filled", "0.34 (×2): filled", "0.91 (×2): filled", "0.96 (×2): filled", "1.27 (×2): filled"]}, "charge_correction_eV": 2.43, "nearest_atoms": ["Ru 0.00 0.00 0.00", "S 1.70 -0.98 1.35", "S 0.00 1.96 1.35", "S -1.70 -0.98 1.35", "S 0.00 -1.96 -1.35", "S 1.70 0.98 -1.35", "S -1.70 0.98 -1.35", "Sn -1.79 3.10 0.00", "Sn 3.59 0.00 0.00", "Sn -3.58 0.00 0.00", "Sn 1.79 -3.11 0.00", "Sn 1.79 3.10 0.00", "Sn -1.79 -3.11 0.00"]}], "lowest_neutral_shapes_of_the_search": [{"method": "r²SCAN+rVV10, roughly, in the small cell", "above_the_lowest_eV": 0.0, "net_spin_μB": 2, "structure": "One Ru lies on a site of Sn, with 6 S at 2.40 (×3) and 2.42 (×3) Å."}, {"method": "r²SCAN+rVV10, roughly, in the small cell", "above_the_lowest_eV": 1.01, "net_spin_μB": 0, "structure": "One Ru lies on a site of Sn, with 6 S at 2.34 (×2), 2.37 (×2), 2.39 and 2.41 Å. Of the host's atoms, these have drawn together: S–S from 3.66 to 2.07 Å. Of the host's atoms, these have drawn apart: S–Sn from 2.57 to 3.63 Å and S–Sn from 2.57 to 3.68 Å."}], "run_times": ["r²SCAN+rVV10 single point in our DFT code (36 atoms): 12 s on 4 vCPUs (AMD EPYC).", "r²SCAN+rVV10 rough relaxations of the search, up to eight in turn, in our DFT code, 16 runs (36 atoms): 70 to 1,223 s each on 4 vCPUs (AMD EPYC 9755).", "relaxations with a learned potential, and not DFT (36 atoms): 9 s on one shared H100.", "r²SCAN+rVV10 single point in our DFT code, 7 runs (108 atoms): 27 to 160 s each on 16 vCPUs (AMD EPYC, AMD EPYC 9755).", "r²SCAN+rVV10 relaxation in our DFT code, 13 runs (108 atoms): 86 to 491 s each on 16 vCPUs (AMD EPYC 9755, Intel Xeon 6975P-C, Intel Xeon Platinum 8375C).", "HSE06 single point in our DFT code (108 atoms): 14 s on one H100.", "HSE06 relaxation in our DFT code, 10 runs (108 atoms): 13 to 24 s each on one H100.", "HSE06 search for a lower electronic state in our DFT code, 7 runs (108 atoms): 34 to 106 s each on one H100.", "r²SCAN+rVV10 search for a lower electronic state in our DFT code, 9 runs (108 atoms): 238 to 1,519 s each on 16 vCPUs (AMD EPYC 9755, Intel Xeon 6975P-C, Intel Xeon Platinum 8488C).", "screened hybrid single point in our DFT code (108 atoms): 26 s on one H200.", "screened hybrid single point with a search for a lower electronic state in our DFT code, 5 runs (108 atoms): 43 to 174 s each on one H100.", "rev-vdW-DF2 single point in our DFT code (108 atoms): 23 s on 16 vCPUs (AMD EPYC).", "rev-vdW-DF2 relaxation with a search for a lower electronic state in our DFT code, 5 runs (108 atoms): 137 to 433 s each on 16 vCPUs (AMD EPYC 9755).", "r²SCAN+rVV10 spin–orbit single point in our DFT code (108 atoms): 13 s on one H200.", "r²SCAN+rVV10 spin–orbit single point with a search for a lower electronic state in our DFT code, 5 runs (108 atoms): 17 to 53 s each on one H100."]}